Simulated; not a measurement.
{"formula": "Sc2Ru5ZnB2", "space_group": "P4/mbm", "property": "Mössbauer parameters", "of": {"nucleus": "99Ru"}, "method": {"name": "r²SCAN", "program": "dft", "known_error": "In our tests its isomer shifts missed 11 measured ones by 0.06 mm/s on average, of a range of 1.9."}, "notes": ["The parameters are for atoms at rest. Velocities are for the γ ray of 89.4 keV. The coupling is eQVzz, for the excited level's tabulated quadrupole moment Q of +231 mb (Stone, IAEA, INDC(NDS)-0833, 2021). A site's number counts its element's sites in the structure's order.", "The isomer shift is against Ru metal, from the density at the nucleus by a straight line that is fitted to the measured shifts of 11 sites. Four of those are complex ions, which we calculated in salts of our own choice. We haven't compared this nucleus's calculated couplings with measured ones."], "values": {"sites": {"Ru1": {"isomer_shift_mm_per_s": -0.11, "quadrupole_coupling_mm_per_s": -0.57, "Vzz_1e21_V_per_m2": -7.42, "asymmetry": 0.75, "Vzz_axis": "at right angles to c"}, "Ru2": {"isomer_shift_mm_per_s": -0.25, "quadrupole_coupling_mm_per_s": 0.3, "Vzz_1e21_V_per_m2": 3.81, "asymmetry": 0.14, "Vzz_axis": "at right angles to c"}}, "mean_isomer_shift_mm_per_s": -0.22}, "structure": {"cell": {"a": 9.284, "c": 3.024}, "sites": [["Sc", "4g", 0.1738, 0.6738, 0], ["Ru", "2c", 0, 0.5, 0.5], ["Ru", "8j", 0.0718, 0.2147, 0.5], ["Zn", "2a", 0, 0, 0], ["B", "4g", 0.3737, 0.8737, 0]], "relaxed_in": "r²SCAN", "starting_structure": "a calculated one from the Alexandria database"}, "ground_state": {"method": "r²SCAN", "program": "dft", "energy_above_hull_meV_per_atom": 20, "magnetic_order": "none"}, "notes_on_the_results": {"notes": ["At Ru2, a coarser mesh of k-points changes the quadrupole coupling by 0.02 mm/s.", "By Löwdin's projections, Ru1's d orbitals hold 7.31 electrons, and dxy + dx²−y² − (dxz + dyz)/2 − dz² is +0.26, with z along the axis of Vzz; Ru2's d orbitals hold 7.45 electrons, and dxy + dx²−y² − (dxz + dyz)/2 − dz² is −0.23, with z along the axis of Vzz. These counts move charge from anions to cations, so they compare only between sites with like neighbours, and to about 0.03 electron. A positive imbalance makes Vzz more positive, but uneven p orbitals, which aren't counted, often outweigh it."]}, "run_times": {"this_property": ["r²SCAN single point with electric field gradients, 2 runs (20 atoms): 14 s (700 k-points) and 15 s (352 k-points) on 16 vCPUs.", "r²SCAN single point (20 atoms, 352 k-points): 14 s on 16 vCPUs (AMD EPYC).", "Together these used 11 vCPU-minutes."]}}